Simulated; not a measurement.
{"formula": "WMoCr", "space_group": "I4mm", "property": "orbital make-up of the electronic states", "method": {"name": "r²SCAN, with Löwdin's projections of the states", "program": "our DFT code", "known_error": "In our tests on 61 crystals, our DFT code and VASP agreed within 0.05 eV on a centre and 1 point on a share nine times in ten, but another choice of orbitals often changes a share by 10 to 60% of itself, and typically moves a centre by 0.1 eV, or by 0.3 for an early metal's d and 0.7 for a metal's p."}, "notes": ["Our DFT code projects the states on free atoms' orbitals, made orthogonal by Löwdin's method, and our own script averages over energy, so counts and shares are approximate.", "A shell's centre is the mean energy of the middle 80% of its filled states, over all its element's atoms, and its marks are the means around their 10% and 90% points. Its count includes its share of the bonds, so a formally empty shell has one too.", "Energies are from the Fermi level, and states are counted down to −17 eV. A shell may have gaps between its marks, so its centre is a mean and needn't be a level. Weight in a distant band can pull a mark far out, and the centre too.", "Densities of states are of both spins, and are converged to about 5%, except beside narrow peaks and in dips. Those at the Fermi level are averaged over about 0.1 eV, so beside a steep edge they take in its tail.", "The rest of the states lies in shells that aren't named, such as most elements' outer s, or in no orbital, as between the atoms. Most metals' empty p shells aren't projected on, so their neighbours' counts and shares take in part of that weight.", "These states are calculated without spin–orbit coupling, which would split W 5d.", "The remaining notes are on the crystal's structure and ground state.", "r²SCAN puts the magnetic metals Cr, Fe and Co too low in energy beside many of their compounds, so one that has been made can seem unstable, most of all where that element is among its competing phases."], "caution": "The crystal's structure or ground state is in some doubt; see the notes after the results.", "structure": {"cell": {"a": 3.07, "c": 9.19}, "sites": [["W", "2a", 0, 0, 0], ["Mo", "2a", 0, 0, 0.326], ["Cr", "2a", 0, 0, 0.6629]], "relaxed_in": "r²SCAN", "starting_structure": "a calculated one from the Alexandria database"}, "values": {"filled_shells": {"W 5d": {"electrons_per_atom": 4.9, "centre_eV": -3.0, "lower_mark_eV": -4.9, "upper_mark_eV": -1.1}, "Mo 4d": {"electrons_per_atom": 5.2, "centre_eV": -2.93, "lower_mark_eV": -4.9, "upper_mark_eV": -1.1}, "Cr 3d": {"electrons_per_atom": 5.1, "centre_eV": -2.29, "lower_mark_eV": -4.3, "upper_mark_eV": -0.9}}, "states_at_the_fermi_level_per_eV_per_atom": 0.51, "mean_states_per_eV_per_atom_in_ranges_from_the_fermi_level": {"−1.5 to 0 eV": 0.77, "−0.3 to 0 eV": 0.56, "0 to 0.3 eV": 0.41, "0 to 1.5 eV": 1.15}, "shares_at_the_fermi_level_percent": {"Cr 3d": 36, "Mo 4d": 28, "W 5d": 23, "the rest": 13}, "states_at_the_fermi_level_per_eV_per_atom_of_its_element": {"W 5d": 0.36, "Mo 4d": 0.43, "Cr 3d": 0.55}}, "ground_state": {"method": "r²SCAN", "program": "our DFT code", "energy_above_hull_meV_per_atom": 156, "magnetic_order": "antiferromagnetic", "kind_of_order_is_decided_in_this_method": false}, "notes_on_the_results": {"notes": ["Within 1.5 eV of the Fermi level the density of states, per eV and atom and averaged over about 0.1 eV, is highest (2.08) at +1.40 eV. Within 1.5 eV of the Fermi level it is lowest (0.39) at +0.15 eV.", "The remaining notes are on the crystal's structure and ground state.", "The magnetic order is undecided, since the lowest states are too close to rank with confidence. DFT often gives a metal weak moments that the real one lacks, so this one's may not be real."]}, "run_times": {"this_property": ["Our DFT code, r²SCAN single point with density of states (6 atoms, 576 k-points, 3,087-point k-mesh for the density of states, spin-polarised): 83 s on 16 vCPUs (Intel Xeon)."]}}